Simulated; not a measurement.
{"material": "amorphous SiO₂/largely crystalline HfO₂ with an oxide layer of 50% Ge and 50% Tl", "family": "dipole layers between amorphous silica and largely crystalline hafnia", "design": {"dopant": "Tl", "codopant": "Ge", "share": 50}, "added_cations_1e14_per_cm2": {"Ge": 3.63, "Tl": 3.63}, "method": "Learned potentials made this structure. NEP89 quenched the two films, and PET-MAD relaxed them, and then, with every mass set to 25 u, melted the middle of the stack at 5000 K, held it at 3200 K for 4.5 ps, cooled it to 1400 K in 9 ps and then to 100 K, and relaxed it. r²SCAN at 500 eV (PAW, Γ point, dipole correction) then relaxed it for up to 12 steps, towards 0.12 eV/Å. Atoms tagged 0 stayed where the potentials put them, and those tagged 2 moved as one body. The undoped stacks' and crystalline oxides' values were calculated beforehand in the DFT code, with the same PAW files. A threshold shift is the vacuum step of a blank, which is the same stack with a layer of HfO₂, less this stack's.", "check_against_measurements": "This method missed its check: for six elements, differences between mean shifts were 0.32 V off, where 0.25 was allowed and predicting no change gives 0.44. That supports a large change's direction, and not its size. The other quantities are unchecked. No measured shift was compared for Ge. No measured shift was compared for Tl.", "limits": "There is no silicon channel, gate metal or fixed charge, and the layer was put at the interface by hand. The potentials have no explicit long-range electrostatics. PET-MAD's energies favour large dipoles more than r²SCAN's do, so it probably exaggerates differences between layers. The slab's free faces can set its gap. The melt's height is fixed by an assumed volume for each oxide, which the added thickness mostly repeats.", "note": "This is one small glass. Its step scatters from glass to glass by 0.6 to 1.2 V, depending on the layer, so only the mean of many is a prediction. A state's shares are as the DFT code divides it among the atoms, and another division would give other shares.", "zero_of_the_shifts": "The blank only adds HfO₂ to HfO₂, which should shift nothing, yet its vacuum step lies 0.26 ± 0.05 V from that of the stack with no layer, for an unknown cause. So the zero of these shifts is unsure by about that much, and those from the blank were mostly more negative than the measured ones.", "threshold_shift_of_all_cells_V": {"mean": -0.809, "standard_error": 0.084, "cells": 128, "mean_from_the_stack_with_no_layer": -0.544}, "r2SCAN": {"vacuum_step_hafnia_less_silica_eV": -0.448, "slab_gap_eV": 3.577, "highest_filled_state_shares": {"O": 0.64, "Si": 0.02, "Hf": 0.02, "Ge": 0.01, "Tl": 0.32}, "lowest_empty_state_shares": {"O": 0.31, "Si": 0.0, "Hf": 0.06, "Ge": 0.01, "Tl": 0.62}, "threshold_shift_V": -1.374, "largest_force_left_eV_per_angstrom": 0.062, "dopants": {"Ge": {"effective_coordination_number": 3.97, "oxygen_bond_angstrom": 1.759, "share_of_its_oxygens_on_Si": 0.25, "share_of_its_oxygens_on_Hf": 0.42}, "Tl": {"effective_coordination_number": 2.89, "oxygen_bond_angstrom": 2.624, "share_of_its_oxygens_on_Si": 0.23, "share_of_its_oxygens_on_Hf": 0.62}}, "Si_O_Si_bridges": 46, "oxygens_on_one_Si": 4, "O_O_bonds": 0}, "structure_from_the_learned_potentials": {"cell_angstrom": [10.5, 10.5, 29.0], "elements": "O O Si O O O O O O Si Si Si Si O O Si O Si O O O Si Si O O Si O O Si O O O O Si O Si Si O O Si O O O O O O O O Si O O O Si O O O O Si Si Si Si O Si Si O O O O O Si O O Hf O O Hf O Hf Hf O O O Hf Hf O O Hf O Hf O Hf O O O Hf O Hf O O O O O Hf O O O O O O O O O O O O O O O O Hf O O Hf Hf O O O Hf O O Hf Hf O O O Hf O O Hf Hf O Hf Hf Hf O O O Ge O Ge O O Tl O O Tl O Ge Ge Tl Tl O", "tags": "110010010100100011101110111010101001111001101001011001010110000100111010212121212121211122222212111112212222111211112111111211222211222212212122111111111111111111", "positions_angstrom": [[8.404, 1.352, 14.037], [4.249, 8.391, 9.815], [0.344, 5.976, 6.139], [9.718, 9.804, 5.327], [1.364, 2.043, 10.537], [4.152, 6.838, 7.826], [7.251, 0.693, 5.212], [7.738, 5.416, 11.68], [0.529, 8.757, 7.446], [5.87, 0.523, 10.821], [0.458, 9.596, 8.818], [3.5, 6.407, 6.398], [3.514, 6.712, 12.68], [6.832, 5.11, 6.689], [0.654, 3.058, 7.87], [5.507, 4.121, 6.557], [6.902, 10.476, 9.678], [9.407, 9.162, 11.202], [8.069, 5.748, 9.102], [6.113, 8.684, 7.831], [2.953, 2.071, 8.422], [4.264, 2.758, 9.095], [7.867, 6.521, 10.529], [4.323, 5.068, 5.942], [0.334, 9.131, 12.016], [1.838, 9.071, 11.357], [4.966, 7.134, 12.142], [5.189, 3.599, 8.065], [1.387, 1.988, 8.86], [5.562, 2.706, 5.685], [6.603, 7.491, 10.268], [8.28, 10.356, 7.415], [5.975, 8.611, 17.42], [6.818, 10.139, 8.098], [4.544, 0.043, 5.295], [2.138, 1.519, 11.912], [4.066, 3.885, 11.699], [5.4, 9.658, 11.57], [9.582, 9.423, 9.627], [5.759, 1.071, 5.848], [3.595, 9.379, 7.446], [2.541, 9.501, 14.386], [3.463, 6.964, 14.263], [9.48, 6.137, 7.068], [3.39, 2.505, 12.258], [8.721, 3.647, 7.419], [3.735, 7.748, 5.436], [1.628, 9.003, 9.761], [0.486, 8.895, 5.812], [6.465, 1.24, 12.133], [8.881, 7.62, 11.257], [1.92, 6.02, 6.616], [4.563, 8.34, 8.25], [4.927, 1.573, 10.02], [1.916, 9.595, 5.367], [3.759, 3.921, 10.118], [0.292, 7.362, 5.242], [5.343, 8.167, 10.979], [7.219, 4.082, 12.444], [8.717, 0.44, 5.943], [3.476, 9.358, 5.817], [0.119, 4.393, 5.66], [10.071, 3.192, 6.654], [8.047, 1.341, 12.477], [9.642, 1.796, 5.942], [0.574, 0.648, 8.442], [2.446, 7.694, 11.942], [3.286, 5.137, 12.401], [5.65, 3.897, 11.949], [8.234, 5.179, 7.556], [8.674, 10.46, 11.846], [5.866, 0.78, 7.445], [6.576, 5.897, 22.262], [4.795, 2.935, 17.943], [4.827, 7.01, 21.971], [6.714, 6.949, 18.478], [6.575, 4.524, 23.734], [4.794, 4.305, 19.564], [1.329, 3.233, 23.362], [10.045, 3.117, 19.831], [3.078, 4.524, 23.733], [6.554, 0.417, 20.092], [8.328, 8.483, 23.358], [3.015, 1.626, 18.326], [1.33, 9.738, 21.775], [10.085, 8.353, 20.09], [8.262, 4.211, 19.635], [4.715, 0.407, 18.19], [3.076, 5.897, 22.259], [3.077, 9.774, 23.734], [10.077, 0.65, 22.258], [10.077, 4.526, 23.735], [3.077, 2.083, 23.788], [6.577, 7.333, 23.787], [1.326, 9.522, 19.655], [1.329, 4.488, 21.778], [1.323, 4.209, 19.624], [10.086, 5.607, 20.145], [6.531, 8.342, 19.927], [8.328, 5.629, 18.141], [6.601, 5.645, 20.104], [8.325, 4.488, 21.779], [8.328, 3.233, 23.361], [10.085, 0.37, 20.111], [10.077, 2.085, 23.786], [3.076, 7.333, 23.784], [4.827, 1.762, 21.971], [10.077, 7.336, 23.786], [9.814, 1.678, 16.312], [3.074, 3.088, 19.793], [4.856, 5.931, 18.183], [8.326, 9.738, 21.774], [1.285, 0.39, 18.207], [8.212, 2.888, 18.057], [2.579, 1.428, 15.976], [1.3, 2.904, 17.995], [8.327, 7.013, 21.97], [8.469, 8.088, 18.18], [6.487, 3.144, 19.867], [6.539, 1.666, 18.375], [3.249, 8.371, 19.612], [8.11, 9.469, 15.546], [10.03, 1.65, 18.383], [6.577, 0.647, 22.261], [1.16, 8.09, 18.167], [3.056, 0.384, 20.109], [10.076, 9.776, 23.727], [1.328, 8.483, 23.358], [4.827, 9.735, 21.777], [1.329, 1.765, 21.971], [8.358, 9.506, 19.689], [10.07, 6.934, 18.647], [4.828, 4.486, 21.776], [6.578, 2.083, 23.787], [6.578, 9.774, 23.733], [4.828, 8.481, 23.36], [3.028, 5.616, 20.06], [8.327, 1.764, 21.97], [3.077, 0.648, 22.262], [2.914, 6.88, 18.311], [1.327, 7.013, 21.969], [4.875, 9.601, 19.675], [10.076, 5.898, 22.262], [4.828, 3.232, 23.36], [8.329, 0.372, 18.246], [6.526, 0.969, 16.348], [2.61, 10.471, 11.649], [3.768, 8.48, 15.142], [3.375, 7.91, 16.691], [9.085, 0.433, 15.366], [7.18, 4.156, 14.034], [1.27, 5.596, 18.084], [5.212, 2.667, 14.988], [5.291, 9.291, 14.867], [1.322, 1.465, 13.332], [1.786, 3.892, 15.742], [8.278, 2.874, 11.942], [1.693, 0.5, 14.818], [6.44, 9.724, 16.155], [0.227, 7.761, 14.445], [8.936, 4.143, 15.6], [0.134, 10.124, 14.97]]}, "structure_after_r2SCAN": {"cell_angstrom": [10.5, 10.5, 29.0], "elements": "O O Si O O O O O O Si Si Si Si O O Si O Si O O O Si Si O O Si O O Si O O O O Si O Si Si O O Si O O O O O O O O Si O O O Si O O O O Si Si Si Si O Si Si O O O O O Si O O Hf O O Hf O Hf Hf O O O Hf Hf O O Hf O Hf O Hf O O O Hf O Hf O O O O O Hf O O O O O O O O O O O O O O O O Hf O O Hf Hf O O O Hf O O Hf Hf O O O Hf O O Hf Hf O Hf Hf Hf O O O Ge O Ge O O Tl O O Tl O Ge Ge Tl Tl O", "tags": "110010010100100011101110111010101001111001101001011001010110000100111010212121212121211122222212111112212222111211112111111211222211222212212122111111111111111111", "positions_angstrom": [[8.156, 1.386, 14.038], [4.223, 8.405, 9.805], [0.344, 5.976, 6.139], [9.718, 9.804, 5.327], [1.334, 2.07, 10.517], [4.152, 6.838, 7.826], [7.251, 0.693, 5.212], [7.686, 5.43, 11.683], [0.529, 8.757, 7.446], [5.814, 0.514, 10.79], [0.458, 9.596, 8.818], [3.5, 6.407, 6.398], [3.451, 6.755, 12.703], [6.832, 5.11, 6.689], [0.654, 3.058, 7.87], [5.507, 4.121, 6.557], [6.878, 10.475, 9.672], [9.351, 9.204, 11.196], [8.065, 5.75, 9.098], [6.113, 8.684, 7.831], [2.939, 2.073, 8.39], [4.234, 2.765, 9.086], [7.819, 6.526, 10.527], [4.323, 5.068, 5.942], [0.27, 9.152, 12.014], [1.779, 9.108, 11.383], [4.912, 7.152, 12.17], [5.189, 3.599, 8.065], [1.381, 1.988, 8.855], [5.562, 2.706, 5.685], [6.52, 7.44, 10.249], [8.28, 10.356, 7.415], [5.416, 8.823, 17.437], [6.818, 10.139, 8.098], [4.544, 0.043, 5.295], [2.054, 1.553, 11.922], [3.988, 3.913, 11.691], [5.379, 9.65, 11.559], [9.573, 9.446, 9.62], [5.759, 1.071, 5.848], [3.595, 9.379, 7.446], [2.195, 9.561, 14.4], [3.344, 7.035, 14.279], [9.48, 6.137, 7.068], [3.298, 2.548, 12.273], [8.721, 3.647, 7.419], [3.735, 7.748, 5.436], [1.615, 9.025, 9.778], [0.486, 8.895, 5.812], [6.382, 1.276, 12.072], [8.794, 7.671, 11.23], [1.92, 6.02, 6.616], [4.563, 8.34, 8.25], [4.869, 1.554, 9.985], [1.916, 9.595, 5.367], [3.697, 3.918, 10.102], [0.292, 7.362, 5.242], [5.296, 8.156, 10.986], [7.122, 4.11, 12.453], [8.717, 0.44, 5.943], [3.476, 9.358, 5.817], [0.119, 4.393, 5.66], [10.071, 3.192, 6.654], [7.943, 1.375, 12.464], [9.642, 1.796, 5.942], [0.574, 0.648, 8.442], [2.41, 7.737, 11.938], [3.23, 5.181, 12.392], [5.577, 3.923, 11.893], [8.234, 5.179, 7.556], [8.626, 10.514, 11.835], [5.866, 0.78, 7.445], [5.974, 6.133, 22.341], [4.206, 3.187, 18.011], [4.225, 7.247, 22.05], [6.118, 7.188, 18.548], [5.973, 4.76, 23.814], [4.21, 4.544, 19.64], [0.726, 3.47, 23.442], [9.462, 3.356, 19.9], [2.476, 4.761, 23.812], [5.966, 0.65, 20.169], [7.725, 8.72, 23.437], [2.452, 1.85, 18.431], [0.728, 9.975, 21.855], [9.504, 8.586, 20.165], [7.674, 4.453, 19.708], [4.148, 0.642, 18.285], [2.474, 6.133, 22.339], [2.474, 10.01, 23.813], [9.475, 0.887, 22.337], [9.475, 4.763, 23.814], [2.475, 2.32, 23.868], [5.975, 7.57, 23.866], [0.741, 9.751, 19.73], [0.726, 4.724, 21.858], [0.737, 4.45, 19.703], [9.486, 5.844, 20.217], [5.916, 8.574, 19.993], [7.729, 5.869, 18.212], [6.008, 5.877, 20.178], [7.723, 4.725, 21.859], [7.725, 3.469, 23.441], [9.493, 0.601, 20.183], [9.475, 2.321, 23.866], [2.474, 7.569, 23.864], [4.225, 1.998, 22.051], [9.475, 7.572, 23.865], [9.307, 1.845, 16.415], [2.495, 3.328, 19.882], [4.262, 6.17, 18.266], [7.723, 9.974, 21.853], [0.71, 0.622, 18.294], [7.637, 3.133, 18.113], [2.142, 1.56, 16.03], [0.74, 3.131, 18.072], [7.724, 7.249, 22.05], [7.873, 8.33, 18.283], [5.902, 3.374, 19.927], [5.958, 1.893, 18.451], [2.67, 8.618, 19.632], [7.686, 9.676, 15.692], [9.456, 1.873, 18.48], [5.974, 0.884, 22.341], [0.574, 8.331, 18.228], [2.464, 0.619, 20.19], [9.474, 10.013, 23.807], [0.726, 8.72, 23.438], [4.224, 9.971, 21.856], [0.726, 2.001, 22.05], [7.76, 9.74, 19.777], [9.476, 7.18, 18.727], [4.226, 4.722, 21.856], [5.976, 2.32, 23.867], [5.976, 10.011, 23.812], [4.225, 8.717, 23.44], [2.424, 5.862, 20.126], [7.725, 2.0, 22.05], [2.474, 0.884, 22.342], [2.319, 7.104, 18.371], [0.724, 7.25, 22.049], [4.284, 9.842, 19.781], [9.474, 6.135, 22.342], [4.226, 3.468, 23.439], [7.734, 0.609, 18.334], [5.945, 1.193, 16.412], [2.548, 10.51, 11.68], [3.441, 8.564, 15.186], [2.778, 8.008, 16.656], [8.751, 0.55, 15.437], [6.997, 4.202, 14.036], [0.675, 5.827, 18.154], [4.819, 3.014, 15.093], [4.923, 9.429, 14.897], [1.151, 1.513, 13.284], [1.328, 4.006, 15.834], [8.198, 2.916, 11.967], [1.384, 0.594, 14.821], [5.997, 9.95, 16.224], [0.115, 7.852, 14.674], [8.546, 4.328, 15.781], [-0.196, 10.283, 15.017]]}, "run_times": ["melt and quench of 2 cells with the learned potential PET-MAD, 64 runs (162 atoms): 2,270 to 5,699 s each on 4 vCPUs (AMD EPYC, Intel Xeon).", "r²SCAN relaxation, 128 runs (162 atoms): 89 to 699 s each on 16 vCPUs (AMD EPYC, Intel Xeon).", "HSE06 single point, 4 runs (162 atoms): 408 to 1,136 s each on 16 vCPUs (AMD EPYC, Intel Xeon)."]}